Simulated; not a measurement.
{"formula": "FeRh2Se4", "space_group": "C2/m", "property": "orbital make-up of the electronic states", "method": {"name": "r²SCAN, with Löwdin's projections of the states", "program": "our DFT code", "known_error": "In our tests on 61 crystals, our DFT code and VASP agreed within 0.05 eV on a centre and 1 point on a share nine times in ten, but another choice of orbitals often changes a share by 10 to 60% of itself, and typically moves a centre by 0.1 eV, or by 0.3 for an early metal's d and 0.7 for a metal's p."}, "notes": ["Our DFT code projects the states on free atoms' orbitals, made orthogonal by Löwdin's method, and our own script averages over energy, so counts and shares are approximate.", "A shell's centre is the mean energy of the middle 80% of its filled states, over all its element's atoms, and its marks are the means around their 10% and 90% points. Its count includes its share of the bonds, so a formally empty shell has one too.", "Energies are from the valence-band top, and states are counted down to −12 eV, or −17 for Se 4p. A shell may have gaps between its marks, so its centre is a mean and needn't be a level. Weight in a distant band can pull a mark far out, and the centre too.", "The shares of the highest filled and the lowest empty state are means over any states that are degenerate with them. Those within 0.3 eV can differ, since a flatter band nearby can outweigh that state.", "The rest of the states lies in shells that aren't named, such as most elements' outer s, or in no orbital, as between the atoms. Most metals' empty p shells aren't projected on, so their neighbours' counts and shares take in part of that weight.", "These states are calculated without spin–orbit coupling, which would split Se 4p.", "The remaining notes are on the crystal's structure and ground state.", "A non-collinear magnetic order, of which none was calculated, may be lower.", "r²SCAN's large moments can open a gap in a chalcogenide or pnictide of Fe, Co or Ni that is really a metal, as FeSe is, though a real gap may also be over twice as wide.", "r²SCAN can choose the wrong magnetic order, or give one to a crystal that really has none."], "values": {"filled_shells": {"Fe 3d": {"electrons_per_atom": 6.5, "centre_eV": -3.16, "lower_mark_eV": -5.2, "upper_mark_eV": -0.5}, "Rh 4d": {"electrons_per_atom": 8.0, "centre_eV": -2.83, "lower_mark_eV": -5.3, "upper_mark_eV": -1.1}, "Se 4p": {"electrons_per_atom": 4.4, "centre_eV": -3.87, "lower_mark_eV": -6.1, "upper_mark_eV": -1.0}}, "shares_within_0.3_eV_of_the_valence_band_top_percent": {"Se 4p": 42, "Fe 3d": 38, "Rh 4d": 17, "the rest": 3}, "shares_within_0.3_eV_of_the_conduction_band_bottom_percent": {"Fe 3d": 45, "Rh 4d": 27, "Se 4p": 20, "the rest": 8}, "shares_of_the_highest_filled_state_percent": {"Se 4p": 77, "Rh 4d": 13, "Fe 3d": 7, "the rest": 2}, "shares_of_the_lowest_empty_state_percent": {"Rh 4d": 46, "Fe 3d": 28, "Se 4p": 20, "the rest": 6}}, "structure": {"cell": {"a": 12.927, "b": 3.718, "c": 6.472, "beta": 120.74}, "sites": [["Fe", "2a", 0, 0, 0], ["Rh", "4i", 0.2559, 0, 0.2649], ["Se", "4i", 0.1329, 0, 0.4599], ["Se", "4i", 0.3676, 0, 0.0354]], "relaxed_in": "r²SCAN", "starting_structure": "a calculated one from the Materials Project"}, "ground_state": {"method": "r²SCAN", "program": "our DFT code", "energy_above_hull_meV_per_atom": 41, "magnetic_order": "antiferromagnetic"}, "run_times": {"this_property": ["Our DFT code, r²SCAN single point with density of states (14 atoms, 120 k-points, 675-point k-mesh for the density of states, spin-polarised): 86 s on 16 vCPUs (AMD EPYC)."]}}